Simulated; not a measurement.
{"formula": "BaZrN2", "space_group": "P4/nmm", "property": "point defect", "of": {"defect": "Ba on Zr's site"}, "method": {"name": "HSE06 supercell at one k-point, with the atoms held where r²SCAN left them after a search in PBEsol, and corrected for its size", "program": "VASP 6.6.1, with our DFT code for the band gap and the permittivities, and pydefect 0.10.1 for the correction", "known_error": "This sort of defect wasn't checked systematically, but donors' levels deeper than 0.1 eV were 0.3 eV from measured ones on average, and anion vacancies' 0.5 eV."}, "notes": ["Charges from +4 to −2 were calculated, in a supercell of 64 atoms whose images lie 11.8 Å apart. There, at one mean-value k-point, away from Γ, VASP relaxed 22 defect structures with PBEsol, and then, with r²SCAN, the best at each charge that the defect held. A relaxation stops, often at its first step in the second functional, once it is predicted to gain under 4 meV more in the first or 8 meV in the second, and that gain is counted. One that runs out of steps may have up to 50 meV left. The size correction (after Kumagai and Oba) uses a static permittivity of 22 to 34 by axis.", "This Ba has no valence electron left to give once the defect's charge is −2, so at +4 the further holes are on the host's atoms, some of which may have formed a new bond. Only the nearest neighbours are listed, so longer bonds may be left out.", "The remaining notes are on the crystal's structure and ground state.", "The gap in r²SCAN is typically 20 to 30% too narrow, by our tests."], "caution": "Some of these results are doubtful; see the notes after them.", "values": {"host_band_gap_eV": 2.07, "stable_charges": null, "transition_levels": [{"charges": "+4/+3", "above_valence_band_eV": null, "below_conduction_band_eV": null}, {"charges": "+3/-1", "above_valence_band_eV": null, "below_conduction_band_eV": null}, {"charges": "-1/-2", "above_valence_band_eV": 1.42, "below_conduction_band_eV": 0.65}]}, "structure": {"origin_choice": 2, "cell": {"a": 4.17, "c": 8.404}, "sites": [["Ba", "2c", 0.25, 0.25, 0.3481], ["Zr", "2c", 0.25, 0.25, 0.9124], ["N", "2a", 0.75, 0.25, 0], ["N", "2c", 0.25, 0.25, 0.6755]], "relaxed_in": "r²SCAN", "starting_structure": "a calculated one from the Materials Project"}, "ground_state": {"method": "r²SCAN", "program": "our DFT code", "energy_above_hull_meV_per_atom": 0, "magnetic_order": "none"}, "notes_on_the_results": {"notes": ["VASP then ran HSE06 on seven of the defect's structures and on the perfect cell, with the atoms held. Those are the states that were stable in r²SCAN or might become so, and the hybrid hasn't tested any other charge. The valence-band top is the perfect cell's highest level, moved by r²SCAN's step from its k-point to the true top, and the gap of 2.1 eV is HSE06's by our DFT code.", "As the Fermi level rises through the gap, the defect's charge seems to go from +4 to +3, then −1, then −2. (+4/+3) isn't settled, and came out 0.27 eV above the valence-band top and 1.80 eV below the conduction-band bottom. (+3/−1) isn't settled: at a charge of 0, a further hole may well be held like the one before it, but this method can't show by how much. The charge of +3 may not be stable at all, since the state at a charge of 0 may lie lower. (−1/−2) lies 1.42 eV above the valence-band top and 0.65 eV below the conduction-band bottom.", "Counting from the valence-band top, the study from r²SCAN's energies, in the same gap, has (+4/+3) at 0.33 eV; (+3/−1) unsettled at 0.47 eV; (−1/−2) at 1.40 eV. Not all of that study's levels are settled.", "At a charge of −2, it has 5 N at 2.48 to 2.63 Å, where Zr had 5 N at 1.99 to 2.21 Å, and one N atom has moved 0.7 Å away from the defect's site. At a charge of −1, with one unpaired electron and 72% of the atoms' spin on one N, it has 5 N at 2.43 to 2.61 Å, where Zr had 5 N at 1.99 to 2.21 Å. At a charge of +3, with one unpaired electron and 64% of the atoms' spin on three Zr and one Ba, it has 5 N at 2.60 to 3.01 Å, where Zr had 5 N at 1.99 to 2.21 Å, and lies 0.5 Å off the site, and 2 N atoms have moved 2.0 to 2.6 Å off their sites. At a charge of +4, it has 5 N at 2.60 to 3.03 Å, where Zr had 5 N at 1.99 to 2.21 Å, and lies 0.5 Å off the site, and 2 N atoms have moved 1.9 to 2.5 Å off their sites.", "At a charge of +4, HSE06 leaves a force of 1.1 eV/Å, net of any in the perfect cell, on an atom, so that state might gain up to some tenths of an eV by relaxing.", "That near the valence-band top, and at so high a charge, (+4/+3) may not lie in the gap at all, given the error of the correction for the cell's size.", "These further numbers aren't settled. By HSE06's own states, at +4, +3, +2, +1, 0, −1 and −2, (0/−1) lies 0.04 eV inside the valence band, and (+3/−1) lies 0.55 eV above the valence-band top. The energy of so spread a hole depends on the cell. At its one k-point, the perfect crystal's highest filled level lies 0.27 eV below the valence-band top, and the hole gains up to 0.11 eV by exchange with itself.", "The remaining notes are on the crystal's structure and ground state.", "Learned potentials relaxed some other structures of this formula and put them higher, and DFT didn't calculate them, so one may still be lower."]}, "run_times": {"this_property": ["Our DFT code, r²SCAN single point (8 atoms, 64 k-points): 3 s on 4 vCPUs (Intel Xeon 6975P-C).", "Our DFT code, HSE06 single point with band energies (8 atoms, 128 k-points, bands at 1 k-point): 24 s on 16 vCPUs (AMD EPYC).", "Our DFT code, r²SCAN single point with band energies (8 atoms, 128 k-points, bands at 4 k-points): 4 s on 4 vCPUs (Intel Xeon 6975P-C).", "Our DFT code, r²SCAN DFPT Γ-point phonons, permittivity and Born charges with their ground state (8 atoms, 144 k-points, further k-points of its own for the field's response): 68 s on 4 vCPUs (Intel Xeon 6975P-C).", "pydefect, finite-size charge corrections, 30 runs: 2 to 4 s each on 4 vCPUs, summing to 75 s.", "Its runs, timed or not, include those on the perfect crystal, and the semilocal search for the defect's structures."]}}